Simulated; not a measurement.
{"formula": "BaCuScS3", "space_group": "Cmcm", "property": "doping limits", "method": {"name": "r²SCAN supercells of the charged native defects, at one k-point, corrected for their size, and set against HSE06's band edges", "program": "VASP 6.6.1, with our DFT code for the band edges and the permittivity, and pydefect 0.10.1 for the correction", "known_error": "Where two crystals' limits differed by 0.75 eV or more, the one with the lower value had reached the higher measured carrier density in 26 of 26 p-type pairs, mostly against three oxides, and 36 of 47 n-type ones, and in wide gaps the limits can be too hopeful by 0.7 eV or more."}, "notes": ["The limits are from vacancies of Ba, Cu, Sc and S; interstitial Ba, Cu, Sc and S; the antisites S on Ba, S on Cu, S on Sc, Ba on S, Ba on Cu, Cu on S, Sc on S, Sc on Ba, Sc on Cu, Ba on Sc, Cu on Ba and Cu on Sc. Net charges are in brackets, with any spin. With its electrons paired, each is taken at its usual charges, or, if it has none, at growing charges of both signs, up to one that is too great for it, and beyond 4 only as far as its ions' full charges lead. Unpaired electrons are tried where one of those states has a level for them. A listed state needn't be the defect's stable one anywhere in the gap, and at a high charge may include carriers that the host traps beside it. The supercell has 60 atoms, and its images lie 9.8 Å apart. There, at one mean-value k-point, away from Γ, VASP relaxed 102 defect structures with PBEsol, and then, with r²SCAN, each defect's best at each charge that it held. A relaxation stops, often at its first step in the second functional, once it is predicted to gain under 4 meV more in the first or 8 meV in the second, and that gain is counted. One that runs out of steps may have up to 50 meV left. The size correction (after Kumagai and Oba) uses a static permittivity of 13.6 to 19.8 by axis.", "A limit is the Fermi level at which the first of these native defects costs nothing, and says nothing of whether a dopant dissolves or is shallow.", "The remaining notes are on the crystal's structure and ground state.", "r²SCAN puts Cu's and Ag's filled d levels too high, so such a compound's gap is typically 0.6 to 1.1 eV too narrow, and can close."], "structure": {"cell": {"a": 3.894, "b": 13.446, "c": 9.804}, "sites": [["Ba", "4c", 0, 0.256, 0.25], ["Cu", "4c", 0, 0.5329, 0.25], ["Sc", "4a", 0, 0, 0], ["S", "4c", 0, 0.9375, 0.25], ["S", "8f", 0, 0.3732, 0.5544]], "relaxed_in": "r²SCAN", "starting_structure": "a calculated one from the Materials Project"}, "values": {"host_band_gap_eV": 1.77, "p_type_limit_above_valence_band_eV": -0.6, "n_type_limit_below_conduction_band_eV": 0.21, "growth_for_these_limits": "the best for each doping"}, "ground_state": {"method": "r²SCAN", "program": "our DFT code", "energy_above_hull_meV_per_atom": 0, "magnetic_order": "none"}, "notes_on_the_results": {"notes": ["Aligned by the mean electrostatic potential, HSE06's valence-band top lies 0.56 eV below r²SCAN's, and its conduction-band bottom 0.15 eV above r²SCAN's, whose gap is 1.06 eV with the supercell's settings. The chemical potentials are bounded by the crystal's competing phases, calculated in our DFT code with r²SCAN at 0 K. Any lower form of its own formula is ignored.", "p-type limit: −0.60 eV, counted from the valence-band top into the gap, and so inside the band. Only with the Fermi level there would Sc on Cu (2+) and interstitial Cu (+) cost nothing. This is in the growth that favours p-type doping most, with chemical potentials, counted from the elements at 0 K, of −5.08 eV for Ba, −0.59 eV for Cu, −5.64 eV for Sc and −0.01 eV for S, in equilibrium with solid BaS₃ from the Materials Project and solid Cu₂ScS₄ from our own calculations.", "In that growth, with the Fermi level at the valence-band top, the formation energies, in the order in which the donors would pin it, are 1.19 eV for Sc on Cu (2+), 0.60 eV for interstitial Cu (+), 1.56 eV for the S vacancy (2+), 2.60 eV for S on Cu (3+), 3.28 eV for interstitial Sc (3+), 1.25 eV for Sc on Ba (+), 5.54 eV for Ba on S (4+), 7.20 eV for Sc on S (5+), 7.06 eV for Sc on S (4+, spin 1/2), 1.87 eV for S on Sc (+), 2.01 eV for S on Cu (+), 6.26 eV for Ba on S (3+, spin 1/2), 4.55 eV for interstitial Sc (2+, spin 1/2), 7.30 eV for Sc on S (3+), 5.72 eV for interstitial Ba (2+), 7.10 eV for Ba on S (2+), 3.81 eV for Cu on S (+), 8.26 eV for Sc on S (2+, spin 1/2), 5.56 eV for Ba on Cu (+) and 9.73 eV for Sc on S (+, spin 1). Where a defect costs more at a greater charge, by these energies it never takes that charge with the Fermi level in the gap. Sc on Cu (2+) has 4 S at 2.39 Å, where Cu had 4 S at 2.30 to 2.33 Å.", "n-type limit: 0.21 eV, counted from the conduction-band bottom into the gap. With the Fermi level there, the Cu vacancy (−) costs nothing. By HSE06's edges that is too near the edge to tell whether n-type doping is hindered. This is in the growth that favours n-type doping most, with chemical potentials, counted from the elements at 0 K, of −3.49 eV for Ba, 0.00 eV for Cu, −3.33 eV for Sc and −1.52 eV for S, in equilibrium with elemental Cu, solid Ba₃Sc₂S₆ from our own calculations and solid BaSc₂S₄ (structure by analogy).", "In that growth, with the Fermi level at the conduction-band bottom, the formation energies, in the order in which the acceptors would pin it, are −0.21 eV for the Cu vacancy (−), −0.27 eV for the Ba vacancy (2−), 0.91 eV for the Sc vacancy (3−), 0.46 eV for Cu on Ba (−), 0.97 eV for Cu on Sc (2−), 2.99 eV for S on Ba (4−), 1.74 eV for the Sc vacancy (2−, spin 1/2), 3.00 eV for S on Ba (3−, spin 1/2), 3.45 eV for S on Sc (3−), 2.39 eV for S on Ba (2−), 3.61 eV for interstitial S (2−), 1.92 eV for Cu on Sc (−, spin 1/2), 1.94 eV for Ba on Sc (−), 4.16 eV for S on Sc (2−, spin 1/2), 4.03 eV for S on Ba (−, spin 1/2) and 5.00 eV for S on Sc (−). Where a defect costs more at a greater charge, by these energies it never takes that charge with the Fermi level in the gap. Around the Cu vacancy (−), its 4 nearest S (at first 2.30 to 2.33 Å away) move about 0.05 Å outwards.", "S on Ba (2+), S on Ba (+), S on Cu (2+), S on Sc (3+), S on Sc (2+), Cu on S (3+) and Cu on S (2+) are left out, since each doesn't hold that charge here, and takes electrons from the valence band or from distant atoms. The S vacancy (2−), the S vacancy (−), interstitial S (−), S on Sc (5−), S on Sc (4−), Ba on S (2−), Ba on S (−), Cu on S (−) and Sc on S (−) are left out, since each doesn't hold that charge here, and gives electrons to the conduction band or to distant atoms. Whether a defect holds a charge was tested only in PBEsol or r²SCAN, so a state that is left out might be held with the Fermi level between r²SCAN's band edge and HSE06's. The p-type limit lies beyond r²SCAN's own band edge, so such a state could pin the Fermi level sooner. A hole or an electron in a wide orbital that is made of a band's own states is taken to move with that band's edge from r²SCAN to HSE06. The formation energies above include that change, which is 0.56 eV for S on Ba (−, spin 1/2)."]}, "run_times": {"this_property": ["Our DFT code, r²SCAN single point (12 atoms, 48 k-points): 8 s on 4 vCPUs (AMD EPYC).", "Our DFT code, HSE06 single point with band energies (12 atoms, 81 k-points, bands at 1 k-point): 2.0 min on 16 vCPUs (AMD EPYC).", "Our DFT code, r²SCAN single point with band energies (12 atoms, 96 k-points, bands at 4 k-points): 14 s on 4 vCPUs (AMD EPYC).", "Our DFT code, r²SCAN DFPT Γ-point phonons, permittivity and Born charges with their ground state (12 atoms, 96 k-points, further k-points of its own for the field's response): 51 s on 16 vCPUs (AMD EPYC).", "pydefect, finite-size charge corrections, 139 runs: 2 to 4 s each on 4 vCPUs, summing to 5.0 min.", "Its runs, timed or not, include those on the perfect crystal, and any on an element, but not those behind its hull of competing phases."]}}